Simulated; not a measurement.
{"material": "amorphous SiO₂/largely crystalline HfO₂ with an oxide layer of 50% Gd and 50% Nb", "family": "dipole layers between amorphous silica and largely crystalline hafnia", "design": {"dopant": "Nb", "codopant": "Gd", "share": 50}, "added_cations_1e14_per_cm2": {"Gd": 3.63, "Nb": 3.63}, "method": "Learned potentials made this structure. NEP89 quenched the two films, and PET-MAD relaxed them, and then, with every mass set to 25 u, melted the middle of the stack at 5000 K, held it at 3200 K for 4.5 ps, cooled it to 1400 K in 9 ps and then to 100 K, and relaxed it. r²SCAN in VASP at 420 eV (PAW, Γ point, dipole correction) then relaxed it for up to 12 steps, towards 0.12 eV/Å. Atoms tagged 0 stayed where the potentials put them, and those tagged 2 moved as one body. A threshold shift is the vacuum step of a blank, which is the same stack with a layer of HfO₂, less this stack's. The learned potential is poor for open 4f shells, so it melted Y in place of Gd, and only the DFT relaxation tells the two apart. There Gd is trivalent, with its 4f electrons held in the core, so their levels are left out of the gap. Our DFT code has no PAW file of Eu, Gd or Yb with 4f in the core, so VASP calculated these cells. The undoped ones are our DFT code's.", "check_against_measurements": "This method missed its check: for six elements, differences between mean shifts were 0.32 V off, where 0.25 was allowed and predicting no change gives 0.44. That supports a large change's direction, and not its size. The other quantities are unchecked. Measured with Gd alone, in other stacks: about −0.35 V from a cap of unknown dose, though +0.11 V without the gate's silicon overlayer (Caraveo-Frescas et al., Applied Physics Letters, 2012). No measured shift was compared for Nb.", "limits": "There is no silicon channel, gate metal or fixed charge, and the layer was put at the interface by hand. The potentials have no explicit long-range electrostatics. PET-MAD's energies favour large dipoles more than r²SCAN's do, so it probably exaggerates differences between layers. The slab's free faces can set its gap. The melt's height is fixed by an assumed volume for each oxide, which the added thickness mostly repeats.", "note": "This is one small glass. Its step scatters from glass to glass by 0.6 to 1.2 V, depending on the layer, so only the mean of many is a prediction. A state's shares are of its weight inside VASP's PAW spheres, and another division would give other shares.", "zero_of_the_shifts": "The blank only adds HfO₂ to HfO₂, which should shift nothing, yet its vacuum step lies 0.26 ± 0.05 V from that of the stack with no layer, for an unknown cause. So the zero of these shifts is unsure by about that much, and those from the blank were mostly more negative than the measured ones. This layer's mean shift is negative from the blank and positive from the stack with no layer, so the calculation doesn't show which way it moves a threshold.", "threshold_shift_of_all_cells_V": {"mean": -0.213, "standard_error": 0.074, "cells": 127, "mean_from_the_stack_with_no_layer": 0.05}, "r2SCAN": {"vacuum_step_hafnia_less_silica_eV": -1.707, "slab_gap_eV": 3.448, "highest_filled_state_shares": {"Si": 0.0, "O": 0.92, "Hf": 0.06, "Nb": 0.01, "Gd": 0.01}, "lowest_empty_state_shares": {"Si": 0.0, "O": 0.14, "Hf": 0.1, "Nb": 0.75, "Gd": 0.01}, "threshold_shift_V": 1.086, "largest_force_left_eV_per_angstrom": 0.108, "dopants": {"Gd": {"effective_coordination_number": 5.71, "oxygen_bond_angstrom": 2.323, "share_of_its_oxygens_on_Si": 0.27, "share_of_its_oxygens_on_Hf": 0.77}, "Nb": {"effective_coordination_number": 5.1, "oxygen_bond_angstrom": 1.963, "share_of_its_oxygens_on_Si": 0.32, "share_of_its_oxygens_on_Hf": 0.68}}, "Si_O_Si_bridges": 42, "oxygens_on_one_Si": 12, "O_O_bonds": 0}, "structure_from_the_learned_potentials": {"cell_angstrom": [10.5, 10.5, 30.0], "elements": "Si O O Si Si O O O O Si O O O Si O Si O Si O O O O Si O Si Si Si Si O O Si O O O Si Si Si Si O O O O Si O O O Si O O O O O O O O Si O O O O O O O O O Si O Si O Si O Si O O O Hf O O Hf O Hf Hf Hf O O Hf Hf O Hf O O O Hf O Hf O O O O O Hf Hf O O Hf O Hf O O O O O O Hf Hf O O Hf O O O O O Hf O Hf O O O Hf O Hf O O O Hf Hf O O Hf O O O O O O Nb O Nb O O O O Nb Gd O O O Nb Gd Gd O O O O O O Gd", "tags": "011110101110101011011100011100110011010010000101001111111101111000100001212211212121211222211211112122212211112111122122121122222212211212112121111111111111111111111111", "positions_angstrom": [[6.169, 8.598, 8.781], [9.974, 8.053, 13.379], [10.028, 3.293, 9.661], [10.336, 9.042, 12.122], [7.897, 5.575, 11.624], [3.147, 6.063, 7.022], [3.903, 5.377, 10.2], [7.966, 6.501, 6.279], [5.491, 8.207, 10.233], [7.531, 5.006, 14.608], [7.974, 1.873, 12.952], [3.481, 0.656, 8.442], [6.658, 4.723, 10.993], [1.668, 5.991, 7.712], [6.588, 8.544, 12.785], [1.436, 3.488, 6.413], [4.008, 8.729, 12.407], [9.227, 1.398, 12.054], [7.749, 8.847, 8.973], [4.083, 5.055, 16.754], [5.063, 1.271, 10.454], [1.438, 9.256, 12.017], [9.06, 3.06, 6.759], [9.16, 4.525, 7.403], [2.323, 1.757, 8.63], [10.47, 3.857, 11.09], [5.072, 5.027, 11.295], [2.369, 5.837, 10.536], [2.502, 4.258, 5.4], [5.231, 5.897, 5.622], [8.735, 7.808, 9.745], [9.34, 4.907, 11.528], [0.892, 1.212, 9.151], [1.892, 6.64, 9.192], [5.39, 8.005, 11.876], [7.06, 2.101, 14.3], [6.396, 6.218, 6.766], [2.504, 8.192, 12.608], [6.425, 4.864, 7.703], [9.197, 1.808, 7.792], [6.625, 3.698, 14.34], [5.918, 7.503, 7.622], [6.14, 3.351, 7.126], [2.119, 2.193, 7.077], [5.834, 2.175, 8.196], [2.925, 2.645, 9.883], [3.899, 4.96, 6.05], [2.324, 6.804, 11.811], [10.445, 3.09, 5.818], [4.702, 3.563, 6.377], [2.082, 7.979, 14.177], [3.284, 1.447, 12.377], [1.39, 4.615, 10.984], [10.391, 2.565, 12.106], [5.156, 6.384, 12.191], [3.936, 2.243, 11.122], [4.542, 3.583, 11.834], [8.941, 1.094, 10.449], [7.493, 2.953, 6.244], [5.241, 2.63, 17.385], [7.895, 6.971, 10.844], [9.862, 8.566, 10.627], [9.681, 10.453, 12.578], [9.209, 6.753, 8.61], [0.376, 6.528, 6.792], [5.028, 0.92, 8.86], [7.751, 5.874, 13.233], [9.854, 1.72, 9.275], [5.696, 10.062, 8.36], [9.309, 6.097, 7.162], [1.32, 4.409, 7.773], [4.085, 3.434, 16.557], [7.325, 10.12, 22.782], [7.251, 9.594, 16.033], [2.071, 2.384, 24.548], [5.575, 3.756, 23.072], [3.748, 4.273, 19.232], [0.88, 4.452, 16.419], [3.827, 6.339, 24.175], [5.203, 1.414, 19.939], [2.075, 3.754, 23.075], [7.206, 7.811, 20.4], [9.074, 9.006, 23.075], [3.976, 3.232, 14.948], [5.577, 5.194, 24.599], [7.34, 0.724, 20.397], [0.234, 2.555, 20.212], [7.323, 7.594, 22.591], [0.327, 6.341, 24.175], [0.322, 7.593, 22.591], [9.074, 7.635, 24.548], [5.568, 6.784, 20.213], [0.076, 9.772, 19.988], [5.576, 10.444, 24.598], [8.751, 0.216, 16.733], [8.76, 6.334, 20.076], [5.391, 4.148, 21.032], [3.19, 6.709, 18.978], [2.072, 7.634, 24.55], [1.653, 9.473, 16.587], [2.074, 9.005, 23.076], [7.326, 6.341, 24.174], [3.819, 7.593, 22.592], [6.141, 9.488, 20.744], [0.325, 1.091, 24.173], [0.325, 10.118, 22.785], [1.978, 0.992, 16.903], [2.048, 2.82, 20.907], [3.901, 0.571, 15.981], [9.615, 7.315, 15.999], [0.321, 2.342, 22.589], [3.343, 10.376, 18.436], [9.766, 9.424, 18.104], [8.327, 4.44, 19.307], [0.317, 6.035, 20.808], [9.075, 10.444, 24.598], [3.818, 2.342, 22.589], [2.828, 8.418, 17.972], [0.326, 4.87, 22.786], [2.075, 10.443, 24.599], [9.404, 0.983, 20.562], [5.572, 2.386, 24.544], [1.913, 9.529, 20.9], [3.972, 5.711, 20.692], [2.078, 5.193, 24.6], [3.825, 1.092, 24.173], [9.072, 2.386, 24.544], [3.825, 4.869, 22.785], [5.572, 7.635, 24.547], [9.075, 3.756, 23.073], [1.578, 7.023, 16.97], [7.326, 1.092, 24.171], [3.824, 10.118, 22.785], [9.923, 9.775, 15.318], [9.467, 4.039, 20.986], [5.574, 9.006, 23.074], [2.231, 5.192, 17.851], [7.32, 2.345, 22.588], [2.689, 2.921, 17.271], [9.429, 7.294, 18.051], [9.076, 5.194, 24.598], [8.898, 9.021, 20.929], [7.326, 4.871, 22.783], [0.851, 4.821, 19.283], [4.606, 8.341, 17.178], [5.693, 1.254, 14.167], [5.44, 3.229, 19.341], [8.95, 4.364, 15.091], [3.684, 1.519, 14.255], [9.059, 5.278, 17.609], [0.416, 7.657, 19.515], [2.137, 5.921, 21.392], [7.286, 2.734, 19.857], [0.603, 8.322, 15.369], [5.474, 10.438, 17.309], [6.935, 6.192, 15.549], [9.538, 3.01, 18.488], [10.469, 1.716, 16.571], [9.843, 3.583, 16.584], [5.783, 6.492, 17.397], [3.105, 0.871, 20.538], [1.098, 0.98, 19.12], [7.435, 0.387, 18.445], [7.916, 1.798, 15.674], [7.485, 7.725, 18.349], [1.938, 1.34, 14.857], [6.481, 4.728, 18.534], [7.898, 8.17, 14.402]]}, "structure_after_r2SCAN": {"cell_angstrom": [10.5, 10.5, 30.0], "elements": "Si O O Si Si O O O O Si O O O Si O Si O Si O O O O Si O Si Si Si Si O O Si O O O Si Si Si Si O O O O Si O O O Si O O O O O O O O Si O O O O O O O O O Si O Si O Si O Si O O O Hf O O Hf O Hf Hf Hf O O Hf Hf O Hf O O O Hf O Hf O O O O O Hf Hf O O Hf O Hf O O O O O O Hf Hf O O Hf O O O O O Hf O Hf O O O Hf O Hf O O O Hf Hf O O Hf O O O O O O Nb O Nb O O O O Nb Gd O O O Nb Gd Gd O O O O O O Gd", "tags": "011110101110101011011100011100110011010010000101001111111101111000100001212211212121211222211211112122212211112111122122121122222212211212112121111111111111111111111111", "positions_angstrom": [[6.169, 8.598, 8.781], [10.039, 8.045, 13.288], [10.041, 3.292, 9.654], [10.377, 9.071, 12.053], [7.895, 5.58, 11.553], [3.147, 6.063, 7.022], [3.91, 5.381, 10.175], [7.966, 6.501, 6.279], [5.468, 8.179, 10.198], [7.459, 5.041, 14.505], [7.952, 1.862, 12.923], [3.481, 0.656, 8.442], [6.652, 4.729, 10.926], [1.668, 5.991, 7.712], [6.6, 8.596, 12.689], [1.436, 3.488, 6.413], [4.027, 8.753, 12.367], [9.22, 1.409, 12.039], [7.749, 8.847, 8.973], [3.966, 5.052, 16.559], [5.075, 1.287, 10.444], [1.478, 9.275, 11.942], [9.06, 3.06, 6.759], [9.16, 4.525, 7.403], [2.323, 1.757, 8.63], [10.475, 3.87, 11.079], [5.076, 5.035, 11.27], [2.377, 5.832, 10.524], [2.502, 4.258, 5.4], [5.231, 5.897, 5.622], [8.744, 7.82, 9.724], [9.346, 4.934, 11.481], [0.892, 1.212, 9.151], [1.892, 6.64, 9.192], [5.395, 8.013, 11.834], [7.014, 2.136, 14.243], [6.396, 6.218, 6.766], [2.529, 8.207, 12.553], [6.425, 4.864, 7.703], [9.197, 1.808, 7.792], [6.555, 3.726, 14.243], [5.918, 7.503, 7.622], [6.14, 3.351, 7.126], [2.119, 2.193, 7.077], [5.834, 2.175, 8.196], [2.948, 2.699, 9.82], [3.899, 4.96, 6.05], [2.343, 6.806, 11.792], [10.445, 3.09, 5.818], [4.702, 3.563, 6.377], [2.134, 8.015, 14.125], [3.189, 1.427, 12.222], [1.402, 4.611, 10.984], [10.366, 2.59, 12.107], [5.158, 6.393, 12.167], [3.935, 2.272, 11.064], [4.542, 3.589, 11.811], [8.923, 1.109, 10.439], [7.493, 2.953, 6.244], [5.159, 2.634, 17.15], [7.895, 6.99, 10.811], [9.882, 8.587, 10.577], [9.715, 10.467, 12.537], [9.209, 6.753, 8.61], [0.376, 6.528, 6.792], [5.028, 0.92, 8.86], [7.704, 5.902, 13.142], [9.854, 1.72, 9.275], [5.696, 10.062, 8.36], [9.309, 6.097, 7.162], [1.32, 4.409, 7.773], [3.978, 3.438, 16.351], [7.246, 10.092, 22.552], [7.183, 9.665, 15.913], [1.992, 2.356, 24.318], [5.496, 3.728, 22.843], [3.663, 4.274, 19.043], [0.828, 4.43, 16.24], [3.748, 6.311, 23.945], [5.156, 1.366, 19.696], [1.996, 3.726, 22.845], [7.129, 7.805, 20.184], [8.995, 8.978, 22.845], [3.859, 3.228, 14.752], [5.498, 5.166, 24.369], [7.271, 0.726, 20.248], [0.144, 2.532, 20.029], [7.244, 7.566, 22.361], [0.248, 6.313, 23.945], [0.243, 7.565, 22.361], [8.996, 7.607, 24.318], [5.509, 6.757, 19.964], [-0.016, 9.756, 19.813], [5.497, 10.416, 24.368], [8.7, 0.234, 16.625], [8.678, 6.316, 19.898], [5.315, 4.159, 20.831], [3.132, 6.695, 18.79], [1.993, 7.606, 24.32], [1.554, 9.482, 16.495], [1.995, 8.977, 22.847], [7.247, 6.312, 23.944], [3.74, 7.565, 22.362], [6.033, 9.455, 20.564], [0.246, 1.063, 23.943], [0.246, 10.09, 22.555], [1.899, 0.982, 16.742], [1.951, 2.876, 20.727], [3.791, 0.537, 15.85], [9.555, 7.266, 15.871], [0.242, 2.314, 22.359], [3.229, 10.393, 18.289], [9.684, 9.401, 17.962], [8.25, 4.422, 19.126], [0.253, 6.016, 20.61], [8.996, 10.416, 24.369], [3.739, 2.314, 22.359], [2.713, 8.444, 17.873], [0.247, 4.842, 22.556], [1.996, 10.415, 24.369], [9.319, 0.966, 20.405], [5.493, 2.358, 24.314], [1.84, 9.464, 20.69], [3.902, 5.712, 20.493], [1.998, 5.164, 24.37], [3.746, 1.064, 23.943], [8.993, 2.358, 24.314], [3.746, 4.841, 22.555], [5.493, 7.607, 24.317], [8.996, 3.728, 22.843], [1.499, 7.024, 16.826], [7.246, 1.064, 23.942], [3.745, 10.09, 22.555], [9.792, 9.734, 15.21], [9.379, 4.009, 20.79], [5.495, 8.978, 22.844], [2.15, 5.191, 17.668], [7.241, 2.317, 22.358], [2.611, 2.904, 17.104], [9.352, 7.271, 17.888], [8.997, 5.166, 24.369], [8.802, 9.007, 20.729], [7.247, 4.843, 22.553], [0.768, 4.826, 19.083], [4.473, 8.386, 17.063], [5.663, 1.26, 14.142], [5.376, 3.22, 19.109], [8.898, 4.399, 14.914], [3.62, 1.467, 14.105], [8.991, 5.258, 17.453], [0.342, 7.642, 19.336], [2.065, 5.919, 21.183], [7.224, 2.72, 19.681], [0.566, 8.291, 15.245], [5.401, 10.461, 17.193], [6.874, 6.219, 15.453], [9.46, 2.985, 18.329], [10.418, 1.658, 16.444], [9.762, 3.559, 16.403], [5.636, 6.518, 17.27], [3.033, 0.867, 20.364], [1.003, 0.958, 18.998], [7.423, 0.375, 18.327], [7.9, 1.887, 15.617], [7.421, 7.735, 18.163], [1.843, 1.304, 14.706], [6.438, 4.699, 18.312], [7.898, 8.224, 14.332]]}, "run_times": ["melt and quench of 2 cells with the learned potential PET-MAD, 64 runs (168 atoms): 2,176 to 6,065 s each on 4 vCPUs (AMD EPYC, Intel Xeon).", "r²SCAN relaxation in VASP, 128 runs (168 atoms): 936 to 8,833 s each on 16 vCPUs (AMD EPYC, Intel Xeon).", "HSE06 single point in VASP, 4 runs (168 atoms): 1,689 to 2,091 s each on 16 vCPUs (AMD EPYC)."]}